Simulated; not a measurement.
{"formula": "Y6Si2PSe3", "space_group": "C2/m", "property": "orbital make-up of the electronic states", "method": {"name": "r²SCAN, with Löwdin's projections of the states", "program": "our DFT code", "known_error": "In our tests on 61 crystals, our DFT code and VASP agreed within 0.05 eV on a centre and 1 point on a share nine times in ten, but another choice of orbitals often changes a share by 10 to 60% of itself, and typically moves a centre by 0.1 eV, or by 0.3 for an early metal's d and 0.7 for a metal's p."}, "notes": ["Our DFT code projects the states on free atoms' orbitals, made orthogonal by Löwdin's method, and our own script averages over energy, so counts and shares are approximate.", "A shell's centre is the mean energy of the middle 80% of its filled states, over all its element's atoms, and its marks are the means around their 10% and 90% points. Its count includes its share of the bonds, so a formally empty shell has one too.", "Energies are from the Fermi level, and states are counted down to −17 eV. A shell may have gaps between its marks, so its centre is a mean and needn't be a level. Weight in a distant band can pull a mark far out, and the centre too.", "Densities of states are of both spins, and are converged to about 5%, except beside narrow peaks and in dips. Those at the Fermi level are averaged over about 0.1 eV, so beside a steep edge they take in its tail.", "The rest of the states lies in shells that aren't named, such as most elements' outer s, or in no orbital, as between the atoms. Most metals' empty p shells aren't projected on, so their neighbours' counts and shares take in part of that weight.", "The d shell of Y is wide enough to take in part of the neighbours' states, so its weight in the filled states and at the Fermi level can be too high.", "These states are calculated without spin–orbit coupling, which would split Se 4p."], "structure": {"cell": {"a": 17.941, "b": 4.086, "c": 8.233, "beta": 103.8}, "sites": [["Y", "4i", 0.1627, 0, 0.0922], ["Y", "4i", 0.1697, 0, 0.5752], ["Y", "4i", 0.4951, 0, 0.7602], ["Si", "4i", 0.3338, 0, 0.668], ["P", "2a", 0, 0, 0], ["Se", "2c", 0, 0, 0.5], ["Se", "4i", 0.3346, 0, 0.1657]], "relaxed_in": "r²SCAN", "starting_structure": "a calculated one from the Alexandria database"}, "values": {"filled_shells": {"Y 4d": {"electrons_per_atom": 2.0, "centre_eV": null, "lower_mark_eV": null, "upper_mark_eV": -0.9}, "Si 3p": {"electrons_per_atom": 3.3, "centre_eV": -1.7, "lower_mark_eV": -3.1, "upper_mark_eV": -1.0}, "P 3p": {"electrons_per_atom": 4.0, "centre_eV": -3.11, "lower_mark_eV": -4.3, "upper_mark_eV": -2.3}, "Se 4p": {"electrons_per_atom": 4.7, "centre_eV": -4.4, "lower_mark_eV": -5.3, "upper_mark_eV": -3.2}}, "states_at_the_fermi_level_per_eV_per_atom": 0.18, "mean_states_per_eV_per_atom_in_ranges_from_the_fermi_level": {"−1.5 to 0 eV": 0.34, "−0.3 to 0 eV": 0.16, "0 to 0.3 eV": 0.23, "0 to 1.5 eV": 0.36}, "shares_at_the_fermi_level_percent": {"Y 4d": 78, "Si 3p": 9, "Se 4p": 6, "P 3p": 2, "the rest": 5}, "states_at_the_fermi_level_per_eV_per_atom_of_its_element": {"Y 4d": 0.28, "Si 3p": 0.098, "P 3p": 0.042, "Se 4p": 0.042}}, "ground_state": {"method": "r²SCAN", "program": "our DFT code", "energy_above_hull_meV_per_atom": 3, "magnetic_order": "none"}, "notes_on_the_results": {"notes": ["Part of Y 4d lies far down, among the s bands, which pull its lower mark down to −8.5 eV, and can pull its centre too, which comes out at −3.12 eV, so neither is given as a value.", "Within 1.5 eV of the Fermi level the density of states, per eV and atom and averaged over about 0.1 eV, is highest (0.86) at the lower end of that range. Within 1.5 eV of the Fermi level it is lowest (0.094) at −0.50 eV."]}, "run_times": {"this_property": ["Our DFT code, r²SCAN single point with density of states (12 atoms, 405 k-points, 2,601-point k-mesh for the density of states): 80 s on 16 vCPUs (AMD EPYC)."]}}